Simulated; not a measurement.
{"formula": "RuPS", "space_group": "P2_1/c", "property": "pair of antisites", "of": {"defect": "P and S on each other's sites", "charge": 0}, "method": {"name": "r²SCAN supercell, relaxed in a fixed cell", "program": "dft", "known_error": "It wasn't checked against measurement; in our tests larger cells changed it by up to 0.52 eV, and may change it by more where the two atoms aren't neighbours or leave their sites."}, "notes": ["Two nearby atoms of unlike elements, from among P and S, were exchanged in a supercell of 72 atoms that repeats every 11.0 Å, and all atoms were relaxed in the fixed cell.", "Only the neutral defect was calculated, though in a crystal with a gap a charged one may cost less."], "caution": "Some of these results are doubtful; see the notes after them.", "structure": {"cell": {"a": 5.747, "b": 5.772, "c": 5.812, "beta": 110.7}, "sites": [["Ru", "4e", 0.226, 0.0023, 0.2073], ["P", "4e", 0.3489, 0.1216, 0.6278], ["S", "4e", 0.1646, 0.6211, 0.309]], "relaxed_in": "r²SCAN", "starting_structure": "a calculated one from the Materials Project"}, "values": {"energy_to_exchange_two_nearby_atoms_eV": -0.07}, "ground_state": {"method": "r²SCAN", "program": "dft", "energy_above_hull_meV_per_atom": 92, "magnetic_order": "none"}, "notes_on_the_results": {"notes": ["The pair is P–S (2.23 Å), whose exchange takes −0.07 eV. Since that is below zero, the crystal is lower with some atoms exchanged than in this order.", "The mean distance to the atoms that were nearest to each site goes from 2.35 to 2.37 Å with S on P's site (3 Ru and 1 P, which end at 2.22 to 2.42 Å) and from 2.30 to 2.29 Å with P on S's site (3 Ru and 1 S).", "The crystal's gap in r²SCAN is 0.69 eV, and the swap leaves no level deep in it, and no free electrons or holes.", "A learned potential (PET-OMat) gave DFT its first guess, and found no other low minimum by pushing the atoms around this pair, leaving aside any in which it goes back. The relaxation kept any symmetry that the pair has, which may be all that stops its atoms from going back.", "The remaining notes are on the crystal's structure and ground state.", "The crystal lies 92 meV per atom above another structure of this formula, one from our own calculations in space group P2_1/c too but with its atoms arranged differently.", "At its size, the gap in r²SCAN is typically 20 to 40% too narrow, by our tests, and can be under half the real one."]}, "run_times": {"this_property": ["The learned potential PET-OMat, relaxations of a supercell with an antisite pair (72 atoms, 1 defect position): 20 s on 16 vCPUs (AMD EPYC).", "r²SCAN relaxation in a fixed cell, 2 runs (72 atoms, 12 k-points): 47 s (5 steps) and 83 s (4 steps) on 16 vCPUs (Intel Xeon).", "r²SCAN single point, 4 runs: from 8 s (12 atoms, 288 k-points) to 98 s (72 atoms, 12 k-points, spin-polarised) on 16 vCPUs (Intel Xeon), summing to 4.6 min.", "r²SCAN single point (12 atoms, 72 k-points): 10 s on 4 vCPUs (Intel Xeon).", "Together these used 1.9 vCPU-hours.", "Its runs, timed or not, include those on the perfect crystal."]}}